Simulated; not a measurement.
{"formula": "Sr2NpO5", "space_group": "C2/c", "property": "magnetic ground state among collinear orders", "method": {"name": "r²SCAN+U (U = 1 eV on Np)", "program": "dft", "known_error": "Our tests don't give its error for the magnetic order of a compound of Np or Pu, and it can choose the wrong order, or give one to a crystal that really has none."}, "notes": ["The moments are spins alone, and a site's is that within a sphere whose radius is about 0.4 of its atom's shortest bond.", "A label such as O2 counts that element's sites, in the structure's order.", "The values with spin–orbit coupling rest on a further run, with no atom moved and the spins started along c. All the others leave it out. A small change in an actinide's spin doesn't show that the coupling matters little.", "The moments on neptunium are the spins alone, without the orbital moment, which opposes the spin and is usually as large or larger. The real moments on neptunium, and their order, may be quite different, or they may vanish.", "With spin–orbit coupling a gap in r²SCAN+U is usually too narrow, so it needn't be nearer the real one than the gap without."], "caution": "Some of these results are doubtful; see the notes after them.", "structure": {"cell": {"a": 11.763, "b": 5.688, "c": 8.163, "beta": 109.78}, "sites": [["Sr", "8f", 0.1695, 0.4634, 0.3335], ["Np", "4a", 0, 0, 0], ["O", "4e", 0, 0.1439, 0.25], ["O", "8f", 0.1311, 0.2259, 0.0268], ["O", "8f", 0.136, 0.2437, 0.6012]], "relaxed_in": "r²SCAN+U (U = 1 eV on Np)", "starting_structure": "a calculated one from the Alexandria database"}, "values": {"magnetic_order": "antiferromagnetic", "kind_of_order_is_decided_in_this_method": true, "net_moment_μB_per_formula_unit": 0.0, "site_moments_μB": {"Np": [0.99, -0.99], "O2": [0.05, -0.05], "O3": [0.05, -0.05]}, "with_spin_orbit": {"sizes_of_spin_moments_μB": {"Np": 0.9}}, "without_it_on_the_same_k_points": {"sizes_of_spin_moments_μB": {"Np": 0.99}}, "list_of_orders": [{"order": "the ground state's order (spins opposed in all of the Np–Np pairs at 4.08 Å, all at 5.69 Å and half at 6.53 Å)", "energy_meV_per_magnetic_atom": -0.8}, {"order": "spins opposed in all of the Np–Np pairs at 4.08 Å, none at 5.69 Å and all at 6.53 Å", "energy_meV_per_magnetic_atom": -0.6}, {"order": "spins opposed in all of the Np–Np pairs at 4.08 Å, none at 5.69 Å and none at 6.53 Å", "energy_meV_per_magnetic_atom": -0.5}, {"order": "spins opposed in half of the Np–Np pairs at 4.08 Å, none at 5.69 Å and all at 6.53 Å", "energy_meV_per_magnetic_atom": -0.3}, {"order": "parallel spins", "energy_meV_per_magnetic_atom": 0}]}, "ground_state": {"method": "r²SCAN+U", "program": "dft", "energy_above_hull_meV_per_atom": 0}, "notes_on_the_results": {"notes": ["By their coarse meshes of k-points, the list's energies can be several meV off.", "The lowest orders that were compared lie within 1 meV per magnetic atom of each other, so in this method the crystal would order only below about 10 K, if at all, unless other pairs of spins couple more strongly.", "Spins are opposed in all of the Np–Np pairs at 4.08 Å and in all at 5.69 Å.", "This is the lowest state found from nine collinear starts. The list's distances and energies, per Np, are from rougher runs with fewer k-points, on the structure relaxed from parallel spins. With the full k-points, and relaxed only where that promised a gain, this state lies 0.8 meV per Np below parallel spins. Relaxing this order promised next to no gain, so its structure is the one to which the parallel start relaxed. The list leaves out further states, from −0.3 up.", "The electrons with a U may settle in several states, and this is the lowest that a search found in this cell."]}}